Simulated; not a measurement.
{"formula": "GaNb3O9", "space_group": "Pmc2_1", "property": "surface energy and band edges", "of": {"face": "(1 0 2)", "terminations": ["O, with NbO at 0.24 Å beneath it as cut", "O, with GaO at 0.51 Å beneath it as cut"]}, "method": {"name": "r²SCAN on a slab", "program": "dft"}, "notes": ["The cut breaks 10.9 Nb–O (1.85 to 2.28 Å) and 2.2 Ga–O (1.86 Å) bonds per nm², besides 2.2 Ga–O (2.55 Å) contacts, for the two new faces together.", "The slab's two sides differ, so its energy and stress are their means, and any pair of numbers is in the order of the terminations.", "The slab is bare and stoichiometric. A learned potential (PET-OMat) chose its cut.", "The remaining notes are on the crystal's structure and ground state.", "In a wide-gap oxide of Ti, V, Nb, Ta, Mo or W, the gap in r²SCAN is typically 0 to 15% below the measured edge of absorption, by our tests."], "caution": "Some of these results are doubtful; see the notes after them.", "structure": {"cell": {"a": 8.649, "b": 4.851, "c": 7.482}, "sites": [["Ga", "2a", 0, 0.0274, 0], ["Nb", "2b", 0.5, 0.0114, 0.1856], ["Nb", "4c", 0.1914, 0.488, 0.7612], ["O", "2a", 0, 0.2435, 0.3108], ["O", "2a", 0, 0.2571, 0.6676], ["O", "2b", 0.5, 0.1556, 0.9682], ["O", "4c", 0.1582, 0.3023, 0.9905], ["O", "4c", 0.3234, 0.2374, 0.6535], ["O", "4c", 0.3394, 0.2557, 0.3012]], "relaxed_in": "r²SCAN", "starting_structure": "a calculated one from the Open Quantum Materials Database", "slab": {"atoms": 130, "thickness_A": 17.2, "surface_cell": {"a": 4.85, "b": 18.85, "gamma": 90.0}}}, "values": {"mean_surface_energy_J_per_m2": null, "ionisation_energy_eV": null, "electron_affinity_eV": null}, "ground_state": {"method": "r²SCAN", "program": "dft", "energy_above_hull_meV_per_atom": 90, "magnetic_order": "none"}, "notes_on_the_results": {"notes": ["As cut, the slab has an electric field inside, from a polar cut or from charge that passes between its sides, and it wasn't relaxed. Another termination of this face needn't have one. Such a field tilts a slab's levels, and makes its energy depend on its thickness. So its figures are unreliable, and none is given as a value.", "The remaining notes are on the crystal's structure and ground state.", "The crystal's relaxation began in space group P2_1 with 26 atoms in the primitive cell, and ended within 0.03 Å of the higher symmetry of space group Pmc2_1."], "on_the_method": {"known_error": "None applies, since it gives no value."}}, "run_times": {"this_property": ["The learned potential PET-OMat, first guess at the structure, which DFT may not use (26 atoms): 11 s on 4 vCPUs (Intel Xeon).", "The learned potential PET-OMat, screening and relaxations of candidate slabs, 6 runs: from 3.3 min (at most 128 atoms, 1 face) to 9.0 min (at most 128 atoms, 12 faces) on 16 vCPUs, summing to 34 min.", "r²SCAN single point, 13 runs: from 16 s (104 atoms, 2 k-points, cell with vacuum) to 4.1 min (26 atoms, 720 k-points) on 16 vCPUs, summing to 20 min.", "r²SCAN single point, 2 runs (26 atoms): 25 s (60 k-points) and 33 s (50 k-points) on 4 vCPUs (AMD EPYC).", "r²SCAN single point, 4 runs (26 atoms): from 27 s (54 k-points) to 3.7 min (756 k-points) on 4 vCPUs, summing to 5.6 min.", "r²SCAN relaxation in a fixed cell, 5 runs (6 k-points, cell with vacuum): from 46 s (78 atoms, 6 steps) to 2.3 min (156 atoms, 9 steps) on 16 vCPUs (AMD EPYC), summing to 8.6 min.", "r²SCAN single point with band energies, 2 runs (bands at 14 k-points, cell with vacuum): 2.2 min (130 atoms, 9 k-points) and 2.9 min (156 atoms, 6 k-points) on 16 vCPUs (AMD EPYC).", "r²SCAN single point with band energies, 2 runs (26 atoms, bands at 1 k-point): 13 s (24 k-points) and 18 s (36 k-points) on 4 vCPUs (AMD EPYC).", "HSE06 single point with band energies (26 atoms, 24 k-points, bands at 5 k-points): 36 s on 16 vCPUs (AMD EPYC).", "HSE06 single point, 2 runs (cell with vacuum): 1.9 min (104 atoms, 2 k-points) and 2.1 min (78 atoms, 4 k-points) on 16 vCPUs (AMD EPYC).", "Together these used 20 vCPU-hours.", "These runs were for 6 cuts of its faces together."]}}